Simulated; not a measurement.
{"formula": "Cs3Np2ZrSe6", "space_group": "C2/m", "property": "relaxed structure and formation energy", "method": {"name": "r²SCAN+rVV10", "program": "dft", "known_error": "On compounds of Pa to Cm in our tests, with or without rVV10, it missed over 50 measured formation enthalpies by 0.07 to 0.08 eV per atom and 147 volumes by 2.2% on average."}, "notes": ["A learned potential took the relaxation's first steps, and DFT finished it. No distortion of lower symmetry was looked for, except any that an order of spins or orbitals brings, so the crystal may be unstable against one.", "The values with spin–orbit coupling rest on a further run, with no atom moved and the spins started along c. All the others leave it out. With Pa to Cm we haven't tested the coupling's effect on the formation energy against measurement, and it can differ much between functionals and between programs.", "The hull is built from a list of measured and predicted phases of these elements, in the same method. Most of those were relaxed by a learned potential and then loosely by DFT, which in a few left the potential's cell as it was.", "In our tests the cohesive energies of 22 transition metals missed by 0.4 eV per atom on average, and a compound carries its elements' errors in proportion.", "In our tests the cohesive energies of Th to Cm missed by up to 1 eV per atom.", "The states at the Fermi level are averaged over about 0.1 eV.", "A label such as Cs1 counts that element's sites, in the structure's order.", "The formation energy is relative to bcc Cs, α-Np, ω-Zr (lower in r²SCAN+rVV10 than its usual form) and trigonal Se.", "Our list of phases has no other structure of this formula, so none was compared.", "A partly filled 5f shell has several states in r²SCAN, and a calculation can end in one that is up to 0.1 eV per atom above the lowest, with another gap and another ranking of the magnetic orders. In our tests, r²SCAN's volumes for metals with moments on uranium, plutonium or americium ran from 6% too small to 15% too large.", "The moments on neptunium are the spins alone, without the orbital moment, which opposes the spin and is usually as large or larger. The real moments on neptunium, and their order, may be quite different, and in many such metals they vanish.", "Neptunium has no stable isotope, so this crystal is radioactive.", "DFT can miss strong correlation in the 5f bands of neptunium, so the real states at the Fermi level may be quite different.", "r²SCAN+rVV10 can give a metal moments that are too large, or that the real one lacks, and can choose the wrong order."], "caution": "Some of these results are doubtful; see the notes after them.", "structure": {"cell": {"a": 7.316, "b": 12.578, "c": 8.67, "beta": 105.95}, "sites": [["Cs", "2a", 0, 0, 0], ["Cs", "4g", 0, 0.33, 0], ["Np", "4h", 0, 0.1697, 0.5], ["Zr", "2d", 0, 0.5, 0.5], ["Se", "4i", 0.2494, 0, 0.687], ["Se", "8j", 0.223, 0.3418, 0.6888]], "relaxed_in": "r²SCAN+rVV10", "before_relaxation": {"source": "a calculated one from the Alexandria database", "space_group": "C2/m", "cell": {"a": 7.283, "b": 12.613, "c": 8.748, "beta": 106.12}, "sites": [["Cs", "2a", 0, 0, 0], ["Cs", "4g", 0, 0.3317, 0], ["Np", "4h", 0, 0.1665, 0.5], ["Zr", "2d", 0, 0.5, 0.5], ["Se", "4i", 0.242, 0, 0.6859], ["Se", "8j", 0.2217, 0.34, 0.685]]}}, "values": {"formation_energy_eV_per_atom": -1.702, "energy_above_hull_meV_per_atom": 43, "cohesive_energy_eV_per_atom": 4.57, "band_gap_eV": 0.0, "states_at_fermi_level_per_eV_per_atom": 0.32, "unenhanced_sommerfeld_coefficient_mJ_per_K2_per_mol_of_atoms": 0.76, "density_g_per_cm3": 6.23, "volume_Å3_per_atom": 31.96, "magnetic_order": "antiferromagnetic", "kind_of_order_is_decided_in_this_method": false, "net_moment_μB_per_formula_unit": 0.0, "formation_energy_with_spin_orbit_eV_per_atom": -1.669, "band_gap_with_spin_orbit_eV": 0.0, "states_at_fermi_level_with_spin_orbit_per_eV_per_atom": 0.33, "dimensions_of_bonding": 3, "is_polar": false, "nearest_neighbours_Å": {"Zr–Se": 2.76, "Np–Se": 2.93, "Cs–Se": 3.51}, "neighbours": {"Cs1": "6 Se (4 at 3.51 and 2 at 3.66 Å)", "Cs2": "6 Se (2 at 3.52, 2 at 3.54 and 2 at 3.61 Å)", "Np": "6 Se (2 at 2.93, 2 at 2.94 and 2 at 2.98 Å) [NpSe₆ octahedron, angles 82 to 95°]", "Zr": "6 Se (2 at 2.76 and 4 at 2.80 Å) [ZrSe₆ octahedron]", "Se1": "1 Zr at 2.76 Å, 2 Np at 2.98 Å and 3 Cs (2 at 3.54 and 1 at 3.66 Å)", "Se2": "1 Zr at 2.80 Å, 2 Np at 2.93 and 2.94 Å and 3 Cs (1 at 3.51, 1 at 3.52 and 1 at 3.61 Å)"}, "lowest_mixture_of_other_formulas": [{"formula": "CsNpSe2", "space_group": "P6_3/mmc", "share_of_atoms": 0.667, "formation_energy_eV_per_atom": -1.803, "structure_is_from": "Alexandria"}, {"formula": "Cs2ZrSe3", "space_group": "Cmcm", "share_of_atoms": 0.25, "formation_energy_eV_per_atom": -1.641, "structure_is_from": "the Materials Project"}, {"formula": "ZrSe", "space_group": "P-6m2", "share_of_atoms": 0.083, "formation_energy_eV_per_atom": -1.592, "structure_is_from": "the Materials Project"}], "energy_above_that_mixture_meV_per_atom": 43}, "notes_on_the_results": {"notes": ["Through its 6 Se, Np shares edges with 3 Np and 3 Zr. Through its 6 Se, Zr shares edges with 6 Np. That count leaves out Cs.", "The magnetic order is undecided, since the lowest states are too close to rank with confidence."]}, "run_times": {"relaxation_and_ground_state": ["The learned potential PET-OMat, first guess at the structure, which DFT may not use (12 atoms): 7 s on 4 vCPUs (Intel Xeon).", "r²SCAN+rVV10 single point (12 atoms, 30 k-points, spin-polarised): 84 s on 4 vCPUs (AMD EPYC).", "r²SCAN+rVV10 single point, 19 runs (spin-polarised): from 24 s (12 atoms, 135 k-points, light settings) to 2.2 min (24 atoms, 72 k-points, light settings) on 16 vCPUs (AMD EPYC), summing to 21 min.", "r²SCAN+rVV10 single point (48 atoms, 36 k-points, spin-polarised, light settings): 15 min on 32 vCPUs (AMD EPYC).", "r²SCAN+rVV10 relaxation (12 atoms, 100 k-points, spin-polarised, 6 steps): 3.2 min on 16 vCPUs (AMD EPYC).", "r²SCAN+rVV10 single point, with its SCF unconverged (48 atoms, 36 k-points, spin-polarised, light settings): 9.8 min on 16 vCPUs (AMD EPYC).", "r²SCAN+rVV10 single point with band energies (24 atoms, 147 k-points, bands at 114 k-points, spin-polarised): 4.2 min on 16 vCPUs (AMD EPYC).", "r²SCAN+rVV10 single point with density of states (24 atoms, 30 k-points, 240-point k-mesh for the density of states, spin-polarised): 82 s on 16 vCPUs (AMD EPYC).", "r²SCAN+rVV10+SOC single point with density of states (24 atoms, 30 k-points, 240-point k-mesh for the density of states): 22 min on 16 vCPUs (AMD EPYC).", "Together these used 24 vCPU-hours."]}}